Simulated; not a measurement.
{"formula": "K3Al(PO4)2", "space_group": "C2/m", "property": "relaxed structure and formation energy", "method": {"name": "r²SCAN", "program": "dft", "known_error": "On oxides and halides in our tests, it missed measured formation enthalpies by 0.07 eV per atom and volumes by 1% on average. Its competing phases and elements may have used any of our builds. Put on one zero, their energies agreed within 0.13 meV per atom in nine of ten, but about one magnetic run in fifty ended in another state."}, "notes": ["A learned potential took the relaxation's first steps, and DFT finished it. No distortion of lower symmetry was looked for, except any that an order of spins or orbitals brings, so the crystal may be unstable against one.", "The hull is built from a list of measured and predicted phases of these elements, in the same method. Most of those were relaxed by a learned potential and then loosely by DFT, which in a few left the potential's cell as it was.", "A label such as K1 counts that element's sites, in the structure's order.", "The formation energy is relative to bcc K, fcc Al, black P (measured enthalpies usually start from red P or else from white P, which lies higher) and O₂ molecules.", "The gap in r²SCAN is typically 20 to 30% too narrow, by our tests."], "values": {"formation_energy_eV_per_atom": -2.628, "energy_above_hull_meV_per_atom": 2, "cohesive_energy_eV_per_atom": 5.17, "band_gap_eV": 5.99, "gap_is_direct": false, "least_direct_gap_eV": 6.2, "density_g_per_cm3": 3.1, "volume_Å3_per_atom": 12.78, "magnetic_order": "none", "dimensions_of_bonding": 3, "is_polar": false, "nearest_neighbours_Å": {"P–O": 1.52, "Al–O": 1.91, "K–O": 2.63}, "neighbours": {"K1": "10 O (2 at 2.88, 4 at 2.97 and 4 at 3.22 Å) [2 more O at 3.68 Å]", "K2": "10 O at 2.63 to 2.96 Å and 3 P (2 at 3.01 and 1 at 3.09 Å) [1 more O at 3.53 Å]", "Al": "6 O (4 at 1.91 and 2 at 1.92 Å) [AlO₆ octahedron]", "P": "4 O (1 at 1.52, 1 at 1.53 and 2 at 1.55 Å) and 3 K (2 at 3.01 and 1 at 3.09 Å)", "O1 and O3": "1 P at 1.53 to 1.55 Å, 1 Al at 1.91 to 1.92 Å (P–O–Al 147 to 167°) and 3 K at 2.66 to 2.97 Å", "O2": "1 P at 1.52 Å and 6 K at 2.63 to 3.22 Å"}, "shortest_distances_of_other_pairs_Å": {"K–K": 3.27, "K–Al": 3.49}, "lowest_mixture_of_other_formulas": [{"formula": "K3Al2(PO4)3", "space_group": "Pna2_1", "share_of_atoms": 0.49, "formation_energy_eV_per_atom": -2.723, "structure_is_from": "the Materials Project"}, {"formula": "K4P2O7", "space_group": "C2", "share_of_atoms": 0.451, "formation_energy_eV_per_atom": -2.448, "structure_is_by_analogy": true}, {"formula": "KAl11O17", "space_group": "P6_3/mmc", "share_of_atoms": 0.059, "formation_energy_eV_per_atom": -3.251, "structure_is_from": "the Materials Project"}], "energy_above_that_mixture_meV_per_atom": 2}, "structure": {"cell": {"a": 8.901, "b": 5.197, "c": 7.739, "beta": 90.73}, "sites": [["K", "2a", 0, 0, 0], ["K", "4i", 0.3107, 0, 0.2296], ["Al", "2c", 0, 0, 0.5], ["P", "4i", 0.3465, 0, 0.6987], ["O", "4i", 0.2025, 0, 0.588], ["O", "4i", 0.3078, 0, 0.89], ["O", "8j", 0.0575, 0.2569, 0.3372]], "relaxed_in": "r²SCAN", "before_relaxation": {"source": "a guess, made by putting other elements into another crystal's structure, and relaxing or resizing it with learned potentials", "space_group": "P2_1/m", "cell": {"a": 7.761, "b": 5.207, "c": 8.884, "beta": 90.14}, "sites": [["K", "2e", 0.0017, 0.25, 0.2453], ["K", "2e", 0.2234, 0.25, 0.5633], ["K", "2e", 0.7668, 0.25, 0.9378], ["Al", "2e", 0.4947, 0.25, 0.2516], ["P", "2e", 0.3017, 0.25, 0.9015], ["P", "2e", 0.698, 0.25, 0.5924], ["O", "2e", 0.108, 0.25, 0.9324], ["O", "2e", 0.4037, 0.25, 0.0497], ["O", "2e", 0.5798, 0.25, 0.4541], ["O", "2e", 0.8867, 0.25, 0.5446], ["O", "4f", 0.3321, 0.5073, 0.3091], ["O", "4f", 0.3429, 0.0064, 0.8078]]}}, "notes_on_the_results": {"notes": ["The crystal's relaxation began in space group P2_1/m with 28 atoms in the primitive cell, and ended within 0.03 Å of the higher symmetry of space group C2/m.", "Through its 6 O, Al shares corners with 6 P. Through its 4 O, P shares corners with 3 Al. That count leaves out K.", "Another structure of this formula, one built by analogy with a form of K₃LuP₂O₈, in space group P2_1/m, is level with the crystal, and has nearly the same volume.", "No moments survive from a start with parallel spins.", "The band gap is indirect, from the zone-boundary point k = (1, 0, 0) to Γ. The least direct gap lies at Γ. Here k is in the reciprocal axes of the conventional cell."]}, "run_times": {"relaxation_and_ground_state": ["The learned potential PET-MAD, first guess at the structure, which DFT may not use (28 atoms): 16 s on 4 vCPUs (AMD EPYC).", "r²SCAN single point (28 atoms, 32 k-points, spin-polarised): 5 s on 16 vCPUs (AMD EPYC).", "r²SCAN single point, 2 runs (14 atoms): 19 s (63 k-points, spin-polarised) and 19 s (196 k-points) on 4 vCPUs (Intel Xeon).", "r²SCAN relaxation, 3 runs: from 5 s (14 atoms, 63 k-points, 2 steps) to 23 s (28 atoms, 32 k-points, 9 steps) on 16 vCPUs (Intel Xeon), summing to 43 s.", "r²SCAN single point with band energies (14 atoms, 63 k-points, bands at 101 k-points): 4 s on 16 vCPUs (AMD EPYC).", "r²SCAN single point with band energies (14 atoms, 63 k-points, bands at 26 k-points): 11 s on 4 vCPUs (Intel Xeon).", "Together these used 18 vCPU-minutes."]}}